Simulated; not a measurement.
{"formula": "SmCoAsO", "space_group": "P4/nmm", "property": "band gap", "method": {"name": "HSE06, without phonons or spin–orbit coupling", "program": "our DFT code", "known_error": "In our tests HSE06 left no gap in two magnets that are measured to have one of about 1 eV or more."}, "notes": ["The calculation keeps the crystal's symmetry, so it could miss a gap that needs orbitals or charges to order, or atoms to pair.", "The remaining notes are on the crystal's structure and ground state.", "Sm is calculated as trivalent, with its 4f electrons held in the core, so their moment and levels are left out. Its PAW file is pslibrary's, regenerated with an added f projector that was set by agreement with VASP.", "r²SCAN can give a metal moments that are too large, or that the real one lacks, and can choose the wrong order."], "caution": "The crystal's structure or ground state is in some doubt; see the notes after the results.", "values": {"band_gap_eV": 0.0, "sizes_of_the_largest_moments_within_atomic_spheres_μB": {"Co": 0.79}}, "structure": {"origin_choice": 2, "cell": {"a": 3.961, "c": 8.166}, "sites": [["Sm", "2c", 0.25, 0.25, 0.358], ["Co", "2a", 0.75, 0.25, 0], ["As", "2c", 0.25, 0.25, 0.8557], ["O", "2b", 0.75, 0.25, 0.5]], "relaxed_in": "r²SCAN", "starting_structure": "a calculated one from the Materials Project"}, "ground_state": {"method": "r²SCAN", "program": "our DFT code", "energy_above_hull_meV_per_atom": 0, "band_gap_eV": 0.0, "magnetic_order_without_4f_moments": "ferromagnetic", "kind_of_order_is_decided_in_this_method": false}, "notes_on_the_results": {"notes": ["Neither spin has a gap at the Fermi level in HSE06.", "The remaining notes are on the crystal's structure and ground state.", "The magnetic order is undecided, since the lowest states are too close to rank with confidence."]}, "run_times": {"this_property": ["Our DFT code, HSE06 single point with band energies, 2 runs (8 atoms, 128 k-points, bands at 8 k-points, spin-polarised): 6.2 to 6.3 min each on 16 vCPUs (AMD EPYC).", "Our DFT code, PBEsol+U single point, 2 runs (8 atoms, 18 k-points, spin-polarised): 4 to 8 s each on 4 vCPUs (AMD EPYC).", "Our DFT code, PBEsol+U search for the lowest filling of the orbitals (8 atoms, 18 k-points, spin-polarised, light settings): 36 s on 4 vCPUs (AMD EPYC).", "Together these used 3.4 vCPU-hours."]}}